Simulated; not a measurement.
{"material": "amorphous SiO₂/largely crystalline HfO₂ with an oxide layer of 75% Gd and 25% Ge", "family": "dipole layers between amorphous silica and largely crystalline hafnia", "design": {"dopant": "Ge", "codopant": "Gd", "share": 75}, "added_cations_1e14_per_cm2": {"Gd": 5.44, "Ge": 1.81}, "method": "Learned potentials made this structure. NEP89 quenched the two films, and PET-MAD relaxed them, and then, with every mass set to 25 u, melted the middle of the stack at 5000 K, held it at 3200 K for 4.5 ps, cooled it to 1400 K in 9 ps and then to 100 K, and relaxed it. r²SCAN in VASP at 420 eV (PAW, Γ point, dipole correction) then relaxed it for up to 12 steps, towards 0.12 eV/Å. Atoms tagged 0 stayed where the potentials put them, and those tagged 2 moved as one body. A threshold shift is the vacuum step of a blank, which is the same stack with a layer of HfO₂, less this stack's. The learned potential is poor for open 4f shells, so it melted Y in place of Gd, and only the DFT relaxation tells the two apart. There Gd is trivalent, with its 4f electrons held in the core, so their levels are left out of the gap. Our DFT code has no PAW file of Eu, Gd or Yb with 4f in the core, so VASP calculated these cells. The undoped ones are our DFT code's.", "check_against_measurements": "This method missed its check: for six elements, differences between mean shifts were 0.32 V off, where 0.25 was allowed and predicting no change gives 0.44. That supports a large change's direction, and not its size. The other quantities are unchecked. Measured with Gd alone, in other stacks: about −0.35 V from a cap of unknown dose, though +0.11 V without the gate's silicon overlayer (Caraveo-Frescas et al., Applied Physics Letters, 2012). No measured shift was compared for Ge.", "limits": "There is no silicon channel, gate metal or fixed charge, and the layer was put at the interface by hand. The potentials have no explicit long-range electrostatics. PET-MAD's energies favour large dipoles more than r²SCAN's do, so it probably exaggerates differences between layers. The slab's free faces can set its gap. The melt's height is fixed by an assumed volume for each oxide, which the added thickness mostly repeats.", "note": "This is one small glass. Its step scatters from glass to glass by 0.6 to 1.2 V, depending on the layer, so only the mean of many is a prediction. A state's shares are of its weight inside VASP's PAW spheres, and another division would give other shares.", "zero_of_the_shifts": "The blank only adds HfO₂ to HfO₂, which should shift nothing, yet its vacuum step lies 0.26 ± 0.05 V from that of the stack with no layer, for an unknown cause. So the zero of these shifts is unsure by about that much, and those from the blank were mostly more negative than the measured ones.", "threshold_shift_of_all_cells_V": {"mean": -0.382, "standard_error": 0.074, "cells": 127, "mean_from_the_stack_with_no_layer": -0.122}, "r2SCAN": {"vacuum_step_hafnia_less_silica_eV": -0.399, "slab_gap_eV": 3.514, "highest_filled_state_shares": {"Si": 0.0, "O": 0.87, "Hf": 0.12, "Gd": 0.0, "Ge": 0.0}, "lowest_empty_state_shares": {"Si": 0.08, "O": 0.47, "Hf": 0.05, "Gd": 0.13, "Ge": 0.28}, "threshold_shift_V": -1.534, "largest_force_left_eV_per_angstrom": 0.283, "dopants": {"Gd": {"effective_coordination_number": 5.43, "oxygen_bond_angstrom": 2.282, "share_of_its_oxygens_on_Si": 0.5, "share_of_its_oxygens_on_Hf": 0.46}, "Ge": {"effective_coordination_number": 4.4, "oxygen_bond_angstrom": 1.793, "share_of_its_oxygens_on_Si": 0.56, "share_of_its_oxygens_on_Hf": 0.22}}, "Si_O_Si_bridges": 42, "oxygens_on_one_Si": 12, "O_O_bonds": 0}, "structure_from_the_learned_potentials": {"cell_angstrom": [10.5, 10.5, 29.0], "elements": "Si O O O O Si Si O O O Si O Si O O Si Si O Si Si O O O O O O O Si O O Si O O O O O O O Si O Si Si O O Si O Si O O O O Si O O O O Si O O O Si O O Si O O Si O O Si Si Si O Hf Hf O O O O O O O O Hf O Hf O O O O O Hf O Hf O Hf O O O O O Hf Hf O O Hf Hf O O O O O Hf Hf O O O O Hf Hf O O O O Hf Hf O O O O Hf Hf O O Hf Hf O Hf Hf O O O Hf O Gd O O Gd Ge O Gd O O Gd O Gd Gd O O O O O Ge O O", "tags": "000001011011011100101010101100101100001101100101011011011110000110100100221222121111112221212121122121112212111222111122122112111222222112212211111111111111111111111", "positions_angstrom": [[2.89, 8.423, 5.75], [7.888, 6.806, 6.098], [8.286, 2.009, 7.076], [9.665, 8.575, 5.602], [4.387, 8.602, 5.175], [9.36, 1.906, 12.335], [6.776, 9.222, 8.632], [4.135, 3.256, 9.919], [0.434, 5.276, 12.962], [8.072, 8.752, 7.768], [6.458, 7.122, 10.721], [10.46, 5.697, 10.386], [1.938, 3.24, 6.817], [7.257, 10.431, 9.595], [6.198, 4.327, 12.526], [8.903, 5.642, 9.894], [1.843, 8.073, 8.291], [3.144, 2.26, 6.337], [7.756, 4.338, 12.226], [1.388, 6.0, 6.292], [6.327, 2.092, 10.498], [4.971, 0.527, 5.585], [2.327, 6.316, 11.428], [1.742, 9.541, 5.393], [8.2, 4.392, 10.655], [8.966, 5.626, 8.286], [8.063, 6.91, 10.446], [9.726, 5.976, 13.876], [0.643, 9.047, 7.75], [0.4, 2.81, 6.513], [0.36, 1.082, 10.12], [2.182, 4.626, 6.054], [1.844, 8.562, 12.653], [0.054, 8.271, 17.829], [7.006, 9.18, 5.34], [5.868, 2.868, 6.029], [1.496, 6.551, 7.823], [10.315, 5.756, 5.994], [2.508, 7.94, 11.289], [6.063, 8.188, 9.599], [8.16, 8.385, 6.173], [6.905, 0.658, 10.997], [8.218, 0.756, 11.955], [10.125, 0.452, 6.122], [8.85, 5.644, 6.663], [1.98, 1.505, 10.074], [0.329, 9.528, 6.212], [1.858, 8.267, 9.868], [4.987, 1.571, 8.088], [10.14, 2.307, 10.971], [3.982, 8.515, 11.185], [9.874, 1.693, 7.094], [6.411, 7.846, 12.264], [4.137, 9.42, 13.85], [2.157, 7.042, 5.315], [5.422, 5.941, 10.628], [2.579, 9.009, 14.133], [1.971, 3.96, 11.07], [8.337, 5.691, 13.001], [5.635, 9.435, 7.505], [4.702, 1.822, 6.496], [6.578, 3.609, 8.391], [3.113, 8.473, 7.367], [1.05, 5.278, 11.472], [8.564, 3.151, 12.933], [1.97, 3.516, 8.402], [2.492, 3.002, 9.823], [10.328, 1.296, 8.579], [8.047, 4.34, 6.199], [5.533, 2.643, 9.208], [7.188, 3.207, 6.921], [5.518, 9.542, 5.891], [3.652, 2.009, 21.998], [0.151, 0.538, 23.391], [0.038, 9.684, 19.385], [7.147, 2.008, 22.002], [5.396, 4.496, 23.768], [5.402, 6.937, 23.818], [5.43, 8.508, 20.2], [5.403, 9.745, 23.764], [4.874, 2.334, 16.446], [9.002, 8.648, 20.245], [8.618, 0.186, 18.78], [3.848, 9.601, 19.518], [5.741, 0.3, 19.028], [0.154, 4.83, 19.774], [0.148, 4.536, 21.811], [0.146, 7.26, 22.005], [0.156, 9.787, 21.806], [0.313, 1.242, 19.652], [1.904, 9.742, 23.762], [5.202, 2.102, 18.379], [3.648, 4.537, 21.812], [3.364, 3.541, 16.018], [0.149, 2.011, 22.004], [8.242, 4.135, 16.346], [1.92, 8.93, 19.925], [3.649, 7.257, 22.008], [8.897, 4.496, 23.766], [8.857, 3.262, 20.182], [7.154, 7.255, 21.999], [7.237, 4.685, 19.537], [7.216, 9.457, 19.604], [1.924, 3.384, 20.194], [1.903, 1.684, 23.814], [3.652, 0.538, 23.389], [3.621, 4.756, 19.748], [8.895, 6.94, 23.825], [2.503, 7.749, 15.166], [7.232, 2.954, 18.208], [6.92, 4.208, 15.087], [3.655, 9.782, 21.807], [7.15, 5.79, 23.395], [8.898, 3.126, 22.293], [5.296, 3.287, 20.102], [7.458, 5.458, 17.643], [3.336, 4.321, 14.105], [9.208, 2.251, 16.438], [7.148, 0.54, 23.393], [8.899, 8.376, 22.29], [5.34, 5.719, 19.287], [1.897, 4.492, 23.766], [8.903, 9.749, 23.758], [6.98, 7.506, 15.551], [1.711, 2.089, 18.436], [1.899, 8.373, 22.29], [1.913, 5.887, 19.308], [3.347, 0.984, 18.836], [3.843, 8.349, 17.954], [5.397, 1.689, 23.821], [5.398, 3.128, 22.293], [5.402, 8.374, 22.291], [1.893, 6.934, 23.82], [7.15, 9.786, 21.81], [0.144, 5.788, 23.396], [9.153, 2.042, 18.568], [1.829, 2.337, 16.251], [1.9, 3.126, 22.291], [3.646, 5.788, 23.398], [8.947, 5.756, 19.753], [8.897, 1.688, 23.82], [7.15, 4.533, 21.811], [0.162, 1.012, 15.651], [7.362, 8.413, 17.983], [10.24, 9.578, 13.091], [10.296, 1.323, 13.489], [1.556, 10.151, 14.561], [6.283, 6.087, 14.221], [3.297, 6.074, 14.866], [0.129, 10.259, 10.967], [4.189, 4.808, 11.956], [5.741, 0.016, 11.901], [0.123, 3.57, 18.22], [5.779, 7.066, 17.461], [0.647, 0.414, 17.479], [1.954, 7.312, 17.562], [8.854, 8.22, 16.292], [4.197, 6.601, 13.374], [3.444, 3.572, 18.13], [2.26, 5.442, 16.226], [4.741, 5.831, 15.904], [9.55, 5.368, 15.36], [5.078, 9.01, 12.438], [9.867, 7.568, 14.011], [9.421, 10.002, 15.218]]}, "structure_after_r2SCAN": {"cell_angstrom": [10.5, 10.5, 29.0], "elements": "Si O O O O Si Si O O O Si O Si O O Si Si O Si Si O O O O O O O Si O O Si O O O O O O O Si O Si Si O O Si O Si O O O O Si O O O O Si O O O Si O O Si O O Si O O Si Si Si O Hf Hf O O O O O O O O Hf O Hf O O O O O Hf O Hf O Hf O O O O O Hf Hf O O Hf Hf O O O O O Hf Hf O O O O Hf Hf O O O O Hf Hf O O O O Hf Hf O O Hf Hf O Hf Hf O O O Hf O Gd O O Gd Ge O Gd O O Gd O Gd Gd O O O O O Ge O O", "tags": "000001011011011100101010101100101100001101100101011011011110000110100100221222121111112221212121122121112212111222111122122112111222222112212211111111111111111111111", "positions_angstrom": [[2.89, 8.423, 5.75], [7.888, 6.806, 6.098], [8.286, 2.009, 7.076], [9.665, 8.575, 5.602], [4.387, 8.602, 5.175], [9.475, 1.864, 12.317], [6.776, 9.222, 8.632], [4.167, 3.236, 9.887], [0.583, 5.207, 12.928], [8.072, 8.752, 7.768], [6.555, 7.08, 10.709], [10.55, 5.668, 10.351], [1.938, 3.24, 6.817], [7.266, 10.435, 9.574], [6.341, 4.267, 12.521], [8.984, 5.618, 9.893], [1.843, 8.073, 8.291], [3.144, 2.26, 6.337], [7.89, 4.296, 12.223], [1.388, 6.0, 6.292], [6.353, 2.085, 10.495], [4.971, 0.527, 5.585], [2.43, 6.267, 11.355], [1.742, 9.541, 5.393], [8.31, 4.346, 10.64], [8.966, 5.626, 8.286], [8.164, 6.891, 10.453], [9.882, 5.901, 13.848], [0.643, 9.047, 7.75], [0.4, 2.81, 6.513], [0.424, 1.042, 10.084], [2.182, 4.626, 6.054], [1.994, 8.486, 12.649], [0.435, 8.272, 17.818], [7.006, 9.18, 5.34], [5.868, 2.868, 6.029], [1.496, 6.551, 7.823], [10.315, 5.756, 5.994], [2.616, 7.89, 11.26], [6.135, 8.139, 9.586], [8.16, 8.385, 6.173], [6.964, 0.663, 10.988], [8.294, 0.766, 11.914], [10.125, 0.452, 6.122], [8.85, 5.644, 6.663], [2.046, 1.456, 10.01], [0.329, 9.528, 6.212], [1.92, 8.254, 9.865], [4.987, 1.571, 8.088], [10.245, 2.273, 10.951], [4.087, 8.47, 11.142], [9.874, 1.693, 7.094], [6.509, 7.808, 12.24], [4.277, 9.343, 13.843], [2.157, 7.042, 5.315], [5.551, 5.873, 10.618], [2.726, 8.92, 14.139], [2.037, 3.9, 11.054], [8.491, 5.652, 12.968], [5.635, 9.435, 7.505], [4.702, 1.822, 6.496], [6.578, 3.609, 8.391], [3.113, 8.473, 7.367], [1.151, 5.238, 11.425], [8.721, 3.124, 12.929], [1.97, 3.516, 8.402], [2.534, 2.967, 9.796], [10.328, 1.296, 8.579], [8.047, 4.34, 6.199], [5.56, 2.629, 9.207], [7.188, 3.207, 6.921], [5.518, 9.542, 5.891], [4.044, 1.857, 21.935], [0.544, 0.387, 23.328], [0.394, 9.599, 19.41], [7.54, 1.856, 21.94], [5.789, 4.344, 23.705], [5.795, 6.785, 23.756], [5.814, 8.384, 20.133], [5.796, 9.594, 23.701], [5.201, 2.164, 16.399], [9.367, 8.515, 20.197], [8.98, 0.125, 18.879], [4.226, 9.522, 19.505], [6.103, 0.209, 19.044], [0.538, 4.663, 19.736], [0.541, 4.384, 21.748], [0.538, 7.108, 21.943], [0.549, 9.636, 21.744], [0.75, 1.113, 19.648], [2.296, 9.591, 23.699], [5.547, 1.966, 18.328], [4.041, 4.385, 21.75], [3.709, 3.39, 15.998], [0.542, 1.859, 21.942], [8.414, 4.027, 16.309], [2.298, 8.805, 19.875], [4.042, 7.106, 21.946], [9.29, 4.344, 23.704], [9.257, 3.104, 20.107], [7.546, 7.104, 21.937], [7.627, 4.536, 19.508], [7.588, 9.377, 19.6], [2.33, 3.236, 20.14], [2.296, 1.532, 23.752], [4.045, 0.386, 23.326], [4.008, 4.608, 19.72], [9.288, 6.788, 23.763], [2.638, 7.674, 15.177], [7.599, 2.85, 18.132], [7.053, 4.16, 15.095], [4.048, 9.63, 21.745], [7.542, 5.638, 23.332], [9.29, 2.974, 22.23], [5.669, 3.124, 20.046], [7.792, 5.368, 17.642], [3.644, 4.198, 14.123], [9.489, 2.229, 16.334], [7.541, 0.389, 23.331], [9.292, 8.224, 22.228], [5.715, 5.563, 19.308], [2.29, 4.34, 23.704], [9.296, 9.597, 23.696], [7.259, 7.435, 15.554], [2.076, 1.978, 18.399], [2.291, 8.222, 22.228], [2.298, 5.73, 19.324], [3.714, 0.86, 18.753], [4.197, 8.326, 17.928], [5.79, 1.537, 23.758], [5.791, 2.976, 22.23], [5.795, 8.222, 22.229], [2.286, 6.783, 23.758], [7.542, 9.634, 21.747], [0.537, 5.636, 23.334], [9.565, 1.914, 18.458], [2.192, 2.181, 16.191], [2.293, 2.974, 22.228], [4.039, 5.636, 23.335], [9.343, 5.591, 19.698], [9.29, 1.537, 23.757], [7.543, 4.382, 21.749], [0.429, 0.991, 15.57], [7.725, 8.389, 17.946], [10.384, 9.499, 13.069], [10.443, 1.274, 13.44], [1.746, 10.113, 14.518], [6.422, 6.068, 14.233], [3.453, 5.977, 14.891], [0.196, 10.209, 10.908], [4.301, 4.715, 11.972], [5.822, -0.013, 11.888], [0.533, 3.425, 18.176], [6.109, 7.003, 17.533], [0.758, 0.501, 17.443], [2.313, 7.218, 17.633], [9.192, 8.111, 16.287], [4.267, 6.541, 13.359], [3.824, 3.463, 18.072], [2.449, 5.291, 16.21], [4.912, 5.886, 15.938], [9.722, 5.267, 15.316], [5.177, 8.967, 12.407], [10.058, 7.487, 13.975], [9.686, 9.955, 15.206]]}, "run_times": ["melt and quench of 2 cells with the learned potential PET-MAD, 64 runs (165 atoms): 3,140 to 6,475 s each on 4 vCPUs (AMD EPYC, Intel Xeon).", "r²SCAN relaxation in VASP, 128 runs (165 atoms): 1,196 to 7,557 s each on 16 vCPUs (AMD EPYC, Intel Xeon).", "HSE06 single point in VASP, 4 runs (165 atoms): 1,632 to 2,377 s each on 16 vCPUs (AMD EPYC)."]}